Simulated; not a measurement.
{"formula": "Rh2TiGe", "space_group": "I4/mmm", "property": "relaxed structure and formation energy", "method": {"name": "r²SCAN", "program": "dft", "known_error": "On alloys and other crystals with few anions or none in our tests, it missed measured formation enthalpies by 0.05 eV per atom and volumes by 1.5% on average. Its competing phases and elements may have used one too. Put on one zero, their energies agreed within 0.13 meV per atom in nine of ten, but about one magnetic run in fifty ended in another state."}, "notes": ["A learned potential took the relaxation's first steps, and DFT finished it. No distortion of lower symmetry was looked for, except any that an order of spins or orbitals brings, so the crystal may be unstable against one.", "The hull is built from a list of measured and predicted phases of these elements, in the same method. Most of those were relaxed by a learned potential and then loosely by DFT, which in a few left the potential's cell as it was.", "In our tests the cohesive energies of 22 transition metals missed by 0.4 eV per atom on average, and a compound carries its elements' errors in proportion.", "The states at the Fermi level are averaged over about 0.1 eV.", "The formation energy is relative to fcc Rh, ω-Ti (lower in r²SCAN than its usual form) and diamond Ge."], "values": {"formation_energy_eV_per_atom": -0.831, "energy_above_hull_meV_per_atom": 0, "cohesive_energy_eV_per_atom": 5.69, "band_gap_eV": 0.0, "states_at_fermi_level_per_eV_per_atom": 0.28, "unenhanced_sommerfeld_coefficient_mJ_per_K2_per_mol_of_atoms": 0.66, "density_g_per_cm3": 9.62, "volume_Å3_per_atom": 14.08, "magnetic_order": "none", "dimensions_of_bonding": 3, "is_polar": false, "nearest_neighbours_Å": {"Rh–Ge": 2.67, "Rh–Ti": 2.67}, "neighbours": {"Rh": "4 Ti at 2.67 Å, 4 Ge at 2.67 Å and 4 Rh at 2.80 Å [cuboctahedron]", "Ti": "8 Rh at 2.67 Å and 4 Ge at 2.80 Å [cuboctahedron]", "Ge": "8 Rh at 2.67 Å and 4 Ti at 2.80 Å [cuboctahedron]"}, "shortest_distances_of_other_pairs_Å": {"Ti–Ti": 3.96, "Ge–Ge": 3.96}, "lowest_mixture_of_other_formulas": [{"formula": "Ti2Rh5Ge", "space_group": "Pbam", "share_of_atoms": 0.5, "formation_energy_eV_per_atom": -0.847, "structure_is_from": "Alexandria"}, {"formula": "TiRhGe", "space_group": "Ima2", "share_of_atoms": 0.375, "formation_energy_eV_per_atom": -0.833, "structure_is_from": "the Materials Project"}, {"formula": "RhGe", "space_group": "Pnma", "share_of_atoms": 0.125, "formation_energy_eV_per_atom": -0.558, "structure_is_from": "the Materials Project"}], "energy_above_that_mixture_meV_per_atom": -25}, "structure": {"cell": {"a": 3.959, "c": 7.185}, "sites": [["Rh", "4d", 0, 0.5, 0.25], ["Ti", "2a", 0, 0, 0], ["Ge", "2b", 0, 0, 0.5]], "relaxed_in": "r²SCAN", "before_relaxation": {"source": "a calculated one from the Open Quantum Materials Database", "space_group": "I4/mmm", "cell": {"a": 3.984, "c": 7.245}, "sites": [["Rh", "4d", 0, 0.5, 0.25], ["Ti", "2a", 0, 0, 0], ["Ge", "2b", 0, 0, 0.5]]}}, "notes_on_the_results": {"notes": ["Learned potentials relaxed some other structures of this formula and put them higher, and DFT didn't calculate them. The nearest is in space group Fm-3m, and is estimated to lie about 125 meV per atom higher.", "The relaxed crystal is itself among the listed phases, one from OQMD.", "No lower state came from starting with parallel or opposed spins.", "Its electrons could fill whole bands, but these overlap the next by at least 0.79 eV."]}, "run_times": {"relaxation_and_ground_state": ["The learned potential PET-MAD, first guess at the structure, which DFT may not use (4 atoms): 19 s on 4 vCPUs (Intel Xeon).", "r²SCAN single point, 8 runs: from 5 s (4 atoms, 600 k-points, spin-polarised, light settings) to 38 s (8 atoms, 300 k-points, spin-polarised, light settings) on 4 vCPUs, summing to 91 s.", "r²SCAN relaxation, 2 runs (4 atoms): 7 s (9×9×9 k-mesh, 5 steps) and 22 s (3,888 k-points, 4 steps) on 4 vCPUs (Intel Xeon).", "r²SCAN single point with band energies (4 atoms, 800 k-points, bands at 301 k-points): 7 s on 4 vCPUs (AMD EPYC 9R45).", "Together these used 9.7 vCPU-minutes."]}}